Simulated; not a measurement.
{"formula": "La2RuAgGa", "space_group": "P2_1/m", "property": "electric field gradients and quadrupole couplings", "method": {"name": "r²SCAN", "program": "dft", "known_error": "In our tests on 74 crystals, 83 quadrupole couplings of various elements lay typically 10% from the measured ones, and within 25% four times in five, though small ones can be far off."}, "notes": ["The gradients are for atoms at rest. Vzz is the tensor's principal value of largest size. A coupling is the size of eQVzz/h, for the isotope's tabulated quadrupole moment Q (Stone, IAEA, INDC(NDS)-0833, 2021). A site's number counts its element's sites in the structure's order."], "caution": "Some of these results are doubtful; see the notes after them.", "structure": {"cell": {"a": 7.638, "b": 4.283, "c": 7.942, "beta": 108.31}, "sites": [["La", "2e", 0.1369, 0.25, 0.3546], ["La", "2e", 0.2679, 0.25, 0.9546], ["Ru", "2e", 0.8643, 0.25, 0.8927], ["Ag", "2e", 0.6618, 0.25, 0.3399], ["Ga", "2e", 0.5483, 0.25, 0.6772]], "relaxed_in": "r²SCAN", "starting_structure": "a calculated one from the Alexandria database"}, "values": {"sites": {"La1": {"Vzz_1e21_V_per_m2": 5.18, "asymmetry": 0.17, "isotope": "139La", "quadrupole_coupling_size_MHz": 25.8, "highest_NQR_line_MHz": 5.51}, "La2": {"Vzz_1e21_V_per_m2": -8.25, "asymmetry": 0.78, "isotope": "139La", "quadrupole_coupling_size_MHz": 41.1, "highest_NQR_line_MHz": 8.22}, "Ru": {"Vzz_1e21_V_per_m2": -13.6, "asymmetry": 0.21, "isotope": "101Ru", "quadrupole_coupling_size_MHz": 151, "highest_NQR_line_MHz": 44.9}, "Ag": {"Vzz_1e21_V_per_m2": 7.38, "asymmetry": 0.02}, "Ga": {"Vzz_1e21_V_per_m2": -10.5, "asymmetry": 0.4, "Vzz_axis": "at 12° to its shortest bond (to Ru)", "isotope": "69Ga", "quadrupole_coupling_size_MHz": 43.3, "highest_NQR_line_MHz": 22.2}}}, "ground_state": {"method": "r²SCAN", "program": "dft", "energy_above_hull_meV_per_atom": 93, "magnetic_order": "none"}, "notes_on_the_results": {"notes": ["By Löwdin's projections, Ga's p orbital along the axis of Vzz holds 0.86 electrons, and the two across it 0.72 each on average. These counts move charge from anions to cations, so they compare only between sites with like neighbours, and to about 0.03 electron. In our tests an imbalance of under 0.2 electron followed the gradient poorly.", "At La1, La2, Ru and Ag, a coarser mesh of k-points may change the gradient by up to a quarter, or by 0.04 × 10²¹ V/m² where it is small."]}, "run_times": {"this_property": ["r²SCAN single point with electric field gradients, 2 runs (10 atoms): 22 s (784 k-points) and 66 s (1,620 k-points) on 16 vCPUs.", "r²SCAN single point (10 atoms, 384 k-points): 23 s on 16 vCPUs (AMD EPYC).", "Together these used 30 vCPU-minutes."]}}